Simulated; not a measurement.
{"formula": "Cu2CdSiS4", "space_group": "Pmn2_1", "property": "relaxed structure and ground state", "method": {"name": "vdW-DF-cx", "program": "VASP 6.6.1", "in_general": "The crystal is relaxed with density functional theory in VASP, a plane-wave PAW code, using vdW-DF-cx, a nonlocal van der Waals functional, with spin. DFT starts from a learned potential's guess (PET-MAD or PET-OMat) where that lies near the starting structure, and from the starting structure too where the guess goes far. A few collinear magnetic orders are tried wherever a moment survives, and the relaxation keeps the starting symmetry unless such an order lowers it. All this is at 0 K, for perfectly ordered crystals, without zero-point energy, spin–orbit coupling or a Hubbard U. VASP gives the energies, forces and stresses, and our own optimiser moves the atoms and the cell, with the stress corrected for the finite cutoff."}, "structure": {"cell": {"a": 7.581, "b": 6.408, "c": 6.226}, "sites": [["Cu", "4b", 0.2482, 0.1764, 0], ["Cd", "2a", 0, 0.3484, 0.4961], ["Si", "2a", 0, 0.6803, 0.9918], ["S", "2a", 0, 0.3558, 0.9016], ["S", "2a", 0, 0.7101, 0.3366], ["S", "4b", 0.2257, 0.8419, 0.8637]], "relaxed_in": "vdW-DF-cx", "starting_structure": "a calculated one from the Materials Project", "before_relaxation": {"space_group": "Pmn2_1", "cell": {"a": 7.661, "b": 6.495, "c": 6.284}, "sites": [["Cu", "4b", 0.2482, 0.1756, 0], ["Cd", "2a", 0, 0.349, 0.497], ["Si", "2a", 0, 0.6812, 0.993], ["S", "2a", 0, 0.3594, 0.9047], ["S", "2a", 0, 0.7099, 0.3356], ["S", "4b", 0.2239, 0.8411, 0.8655]]}}, "values": {"volume_Å3_per_atom": 18.9, "density_g_per_cm3": 4.35, "formation_energy_eV_per_atom": -0.54, "band_gap_eV": 1.08, "least_direct_gap_eV": 1.08, "magnetic_order": "none"}, "notes_on_the_results": {"notes": ["Relaxed Cu₂CdSiS₄: space group Pmn2_1, 16 atoms in the primitive cell, 18.90 Å³ per atom, 4.35 g/cm³", "Neighbours: Cu has 4 S (2 at 2.28, 1 at 2.29 and 1 at 2.31 Å) [CuS₄ tetrahedron, angles 101 to 114°]. Cd has 4 S (2 at 2.52 and 2 at 2.55 Å) [CdS₄ tetrahedron]. Si has 4 S (3 at 2.15 and 1 at 2.16 Å) [SiS₄ tetrahedron, angles 105 to 112°]. S1 has 1 Si at 2.15 Å, 2 Cu at 2.29 Å and 1 Cd at 2.52 Å. S2 has 1 Si at 2.16 Å, 2 Cu at 2.28 Å and 1 Cd at 2.52 Å. S3 has 1 Si at 2.15 Å, 2 Cu at 2.28 and 2.31 Å and 1 Cd at 2.55 Å. The shortest Cu–Cd distance is 3.59 Å, Cu–Si 3.69 Å, Cd–Si 3.75 Å and Cu–Cu 3.76 Å.", "Formation energy: −0.540 eV per atom, from fcc Cu (space group Fm-3m), hcp Cd (space group P6_3/mmc), Si (space group Fd-3m) and orthorhombic S₈ (space group Fddd).", "Magnetism: no moments survive from a start with parallel spins.", "Band gap (vdW-DF-cx): 1.08 eV, direct, at Γ."]}, "run_times": {"this_calculation": ["VASP, vdW-DF-cx single point, 2 runs (16 atoms): 64 s (3×3×3 k-mesh, spin-polarised, light settings) and 1.7 min (72 k-points) on 32 vCPUs (AMD EPYC).", "The learned potential PET-OMat, finite-difference Hessian to precondition DFT's relaxation (16 atoms): 9 s on 4 vCPUs (AMD EPYC).", "VASP, vdW-DF-cx relaxation (16 atoms, 36 k-points, 3 steps): 2.8 min on 32 vCPUs (AMD EPYC).", "VASP, vdW-DF-cx single point with band energies (16 atoms, 36 k-points, bands at 76 k-points): 2.9 min on 32 vCPUs (AMD EPYC).", "Together these used 4.5 vCPU-hours."]}}